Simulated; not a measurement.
{"material": "amorphous Er₀.₆Nb₀.₄O₁.₉ on GaN", "family": "amorphous insulators on GaN and silicon carbide", "design": {"channel": "GaN", "host": "Er", "guest": "Nb", "share": 0.4, "nitrogen": 0}, "what": "one cell of amorphous Er₀.₆Nb₀.₄O₁.₉", "formula": "Er20Nb14O65", "method": "Quenched from the melt with the learned potential PET-MAD, which also gave the vibrations, and relaxed with its cell in r²SCAN (our DFT code). The gap with vibrations is from one snapshot, so its difference from the gap at rest is noisy. A gap is at Γ. It passes over one filled level for every 20 anions, and up to as many empty ones that are spread over fewer than ten atoms. The optical permittivity is from r²SCAN in VASP.", "check_against_measurements": {"summary": "Barriers for holes were compared with 18 photoemission values from three groups, mostly of simple oxides on GaN. A change of insulator within one group's values was 0.63 eV off, against 1.03 eV for predicting no change, but among the metal oxides alone it was hardly better than predicting no change. Barriers for electrons failed the same check (1.6 eV off, no better than no change), and oxynitrides, the interface's own dipole and the other properties are unchecked.", "properties": {"barrier for holes": {"bar": "missed, with an error in a change of 0.63 eV, where 0.5 was allowed and predicting no change gives 1.03", "least_change_taken_as_resolved": "0.65 eV"}}, "failed": {"barrier for electrons": "an error in a change of 1.63 eV, against a bar of 0.50 and 1.60 for predicting no change"}}, "known_limit": "Against 12 measured cases on GaN and SiC, ten of this method's conduction edges were within about 0.8 eV, as often high as low. MgO's was about 3 eV too low, and that of an oxide of Al and Ti 1.5 eV too high. So a change in the barrier for electrons between insulators was no better than predicting none. Where our DFT code holds a lanthanide's 4f shell in the core, it uses pslibrary's PAW files with an added f projector. That projector was set by agreement with VASP, so a repeat in VASP isn't wholly independent.", "caveats": ["The learned potential treated Er as Y. DFT has Er with its 4f shell in the core, so the edges leave out any 4f levels.", "By our own rule, a cell is partly crystallised if its cations' strongest Bragg peak is over half a perfect crystal's. Glassy ones have 0.15 to 0.4 of it, and some lie between.", "The hybrid's gaps of these glasses can miss those of real films by about 2 eV either way. Silica's is 9.9 eV against a measured 8.9 (Afanas'ev and Stesmans, 2000), and MgO's barriers on GaN are 2.3 eV for holes and 0.1 for electrons, against a measured 1.2 and 2.8 (Supardan and colleagues, 2019)."], "quench_ps": 13.8, "partly_crystallised": false, "density_g_cm3": 6.932, "optical_permittivity_zz": 4.115, "gap_ev": {"r2scan": 3.868, "hse06": 4.974, "dielectric_dependent_pbe0": 5.68, "dielectric_dependent_pbe0_with_vibrations": 5.292}, "cations": {"Er": {"anions_around": 7.0, "median_bond_angstrom": 2.292}, "Nb": {"anions_around": 5.429, "median_bond_angstrom": 1.946}}, "largest_force_left_ev_angstrom": 0.052, "structure_from_learned_potential": {"lattice_angstrom": [[11.301, 0.0, 0.0], [0.0, 11.301, 0.0], [0.0, 0.0, 11.301]], "sites_fractional": [["Er", 0.2283, 0.8916, 0.3008], ["O", 0.726, 0.9307, 0.375], ["O", 0.6118, 0.9035, 0.5805], ["O", 0.656, 0.5668, 0.3969], ["Er", 0.1575, 0.6635, 0.866], ["Nb", 0.7565, 0.51, 0.5195], ["Nb", 0.6485, 0.3726, 0.7339], ["Er", 0.3516, 0.4372, 0.7525], ["O", 0.8712, 0.9189, 0.1867], ["O", 0.9287, 0.9926, 0.4605], ["O", 0.8843, 0.8468, 0.6522], ["Er", 0.0351, 0.4213, 0.6569], ["O", 0.6331, 0.1196, 0.03], ["O", 0.6936, 0.6538, 0.6094], ["O", 0.4946, 0.2815, 0.7176], ["Nb", 0.4108, 0.1554, 0.8018], ["Er", 0.0368, 0.6164, 0.4102], ["O", 0.5591, 0.0658, 0.8007], ["Er", 0.3128, 0.4268, 0.4575], ["O", 0.6981, 0.2724, 0.8537], ["O", 0.0338, 0.3594, 0.258], ["O", 0.3354, 0.2915, 0.8891], ["O", 0.7377, 0.9155, 0.9318], ["O", 0.2307, 0.9888, 0.476], ["Nb", 0.243, 0.9635, 0.0158], ["Er", 0.44, 0.222, 0.0987], ["O", 0.7996, 0.4418, 0.6943], ["O", 0.151, 0.7535, 0.6843], ["Nb", 0.9853, 0.1114, 0.811], ["Er", 0.9794, 0.0686, 0.1075], ["Er", 0.4245, 0.9528, 0.5328], ["O", 0.2391, 0.8332, 0.928], ["O", 0.2808, 0.3596, 0.1455], ["O", 0.7178, 0.708, 0.832], ["Er", 0.7571, 0.2868, 0.0496], ["Er", 0.6894, 0.0251, 0.204], ["O", 0.2572, 0.3329, 0.6215], ["Er", 0.7639, 0.0146, 0.5649], ["O", 0.5588, 0.4965, 0.7905], ["O", 0.2442, 0.7489, 0.4586], ["Er", 0.1457, 0.3592, 0.9641], ["O", 0.1582, 0.542, 0.551], ["O", 0.8631, 0.1319, 0.9531], ["O", 0.014, 0.266, 0.5411], ["O", 0.0354, 0.2648, 0.8088], ["Nb", 0.8507, 0.7004, 0.7144], ["Nb", 0.573, 0.2339, 0.4133], ["O", 0.0585, 0.127, 0.2914], ["O", 0.3623, 0.0805, 0.9528], ["O", 0.052, 0.8171, 0.3759], ["O", 0.4664, 0.8393, 0.3605], ["O", 0.3249, 0.08, 0.6903], ["Nb", 0.1851, 0.2269, 0.2342], ["O", 0.3068, 0.1237, 0.209], ["O", 0.2039, 0.522, 0.3225], ["Nb", 0.6739, 0.7527, 0.9978], ["Er", 0.525, 0.6887, 0.7545], ["O", 0.7846, 0.4091, 0.2113], ["O", 0.5572, 0.1574, 0.2665], ["O", 0.9605, 0.6688, 0.8273], ["O", 0.062, 0.0521, 0.6754], ["O", 0.1286, 0.9413, 0.1367], ["O", 0.9195, 0.6003, 0.5904], ["O", 0.2328, 0.2668, 0.3914], ["O", 0.4787, 0.1433, 0.5039], ["O", 0.6975, 0.6218, 0.0904], ["Nb", 0.8909, 0.8718, 0.3429], ["O", 0.9845, 0.6111, 0.2199], ["Er", 0.6372, 0.767, 0.4453], ["Er", 0.1834, 0.1709, 0.5547], ["O", 0.4346, 0.5731, 0.1751], ["Er", 0.9152, 0.2413, 0.3772], ["O", 0.8828, 0.4508, 0.4303], ["Er", 0.0783, 0.8924, 0.5678], ["O", 0.733, 0.1807, 0.4489], ["O", 0.6462, 0.3769, 0.5518], ["O", 0.5185, 0.7389, 0.9556], ["Nb", 0.2797, 0.6781, 0.6001], ["O", 0.8187, 0.0801, 0.7434], ["O", 0.4086, 0.7894, 0.6331], ["Nb", 0.7071, 0.0665, 0.8846], ["O", 0.4939, 0.3733, 0.3612], ["O", 0.9442, 0.4072, 0.0223], ["O", 0.6312, 0.8508, 0.1338], ["O", 0.1764, 0.5474, 0.0346], ["O", 0.0768, 0.0289, 0.9211], ["O", 0.5783, 0.3507, 0.0915], ["O", 0.8265, 0.1658, 0.1938], ["Er", 0.6034, 0.4875, 0.2191], ["O", 0.8348, 0.7264, 0.3947], ["O", 0.3985, 0.5501, 0.5822], ["Er", 0.4569, 0.7723, 0.174], ["O", 0.3353, 0.63, 0.7868], ["O", 0.3567, 0.9206, 0.1289], ["Nb", 0.9372, 0.463, 0.1765], ["O", 0.2606, 0.7196, 0.1986], ["O", 0.1537, 0.4734, 0.805], ["Nb", 0.2664, 0.5558, 0.1754], ["O", 0.1121, 0.2062, 0.0746]]}, "structure_after_r2scan": {"lattice_angstrom": [[10.507, 0.128, -0.391], [0.128, 11.692, 0.15], [-0.391, 0.15, 11.104]], "sites_fractional": [["Er", 0.2484, 0.8606, 0.3253], ["O", 0.7096, 0.9346, 0.3536], ["O", 0.6169, 0.9057, 0.5651], ["O", 0.6377, 0.5744, 0.3925], ["Er", 0.1608, 0.664, 0.8815], ["Nb", 0.7517, 0.5218, 0.5225], ["Nb", 0.6626, 0.3758, 0.7387], ["Er", 0.3505, 0.4468, 0.7778], ["O", 0.8714, 0.9155, 0.1708], ["O", 0.9327, 0.9857, 0.4441], ["O", 0.8851, 0.8553, 0.6379], ["Er", 0.0314, 0.4084, 0.6565], ["O", 0.6117, 0.1352, 0.011], ["O", 0.6883, 0.6564, 0.615], ["O", 0.4916, 0.2983, 0.7181], ["Nb", 0.3714, 0.1873, 0.7772], ["Er", 0.0449, 0.6165, 0.4266], ["O", 0.5315, 0.0737, 0.7695], ["Er", 0.3393, 0.4149, 0.4892], ["O", 0.7127, 0.2576, 0.8468], ["O", 0.0314, 0.3773, 0.2349], ["O", 0.3272, 0.3047, 0.9012], ["O", 0.6978, 0.9279, 0.9609], ["O", 0.2434, 0.9682, 0.4871], ["Nb", 0.2674, 0.9709, 0.0199], ["Er", 0.43, 0.2277, 0.0729], ["O", 0.8234, 0.4381, 0.7013], ["O", 0.1486, 0.7469, 0.6867], ["Nb", 0.9829, 0.108, 0.814], ["Er", 0.9853, 0.0713, 0.1288], ["Er", 0.4329, 0.9682, 0.6029], ["O", 0.272, 0.8222, 0.9661], ["O", 0.2702, 0.3735, 0.1388], ["O", 0.7216, 0.747, 0.825], ["Er", 0.7551, 0.2831, 0.0508], ["Er", 0.6511, 0.9943, 0.1613], ["O", 0.2592, 0.3028, 0.6565], ["Er", 0.7712, 0.0172, 0.5497], ["O", 0.582, 0.4884, 0.8198], ["O", 0.2469, 0.7129, 0.458], ["Er", 0.1214, 0.3654, 0.9679], ["O", 0.1756, 0.523, 0.5722], ["O", 0.864, 0.1106, 0.9563], ["O", 0.0068, 0.271, 0.5297], ["O", 0.0313, 0.2582, 0.8081], ["Nb", 0.8553, 0.7167, 0.7094], ["Nb", 0.562, 0.2064, 0.3907], ["O", 0.0647, 0.1539, 0.3136], ["O", 0.3453, 0.0971, 0.9282], ["O", 0.0516, 0.8092, 0.3895], ["O", 0.447, 0.8105, 0.3189], ["O", 0.2883, 0.0805, 0.6853], ["Nb", 0.1886, 0.2513, 0.2357], ["O", 0.3091, 0.1468, 0.1961], ["O", 0.2331, 0.5116, 0.3472], ["Nb", 0.7077, 0.751, 0.006], ["Er", 0.5426, 0.6678, 0.7625], ["O", 0.7842, 0.4212, 0.2121], ["O", 0.5534, 0.1382, 0.2446], ["O", 0.9624, 0.695, 0.8436], ["O", 0.0353, 0.0542, 0.6663], ["O", 0.1687, 0.9575, 0.1555], ["O", 0.925, 0.6093, 0.5996], ["O", 0.2591, 0.2713, 0.4015], ["O", 0.479, 0.1247, 0.5003], ["O", 0.8069, 0.6272, 0.0675], ["Nb", 0.8805, 0.8672, 0.3331], ["O", 0.0241, 0.6025, 0.2347], ["Er", 0.618, 0.7751, 0.4282], ["Er", 0.1658, 0.1606, 0.5242], ["O", 0.4138, 0.5706, 0.1565], ["Er", 0.9031, 0.2754, 0.3526], ["O", 0.8894, 0.4637, 0.4428], ["Er", 0.0797, 0.8961, 0.5728], ["O", 0.734, 0.1894, 0.4458], ["O", 0.6395, 0.3985, 0.56], ["O", 0.5471, 0.6977, 0.9666], ["Nb", 0.2863, 0.6684, 0.6145], ["O", 0.8015, 0.0689, 0.7411], ["O", 0.4168, 0.7823, 0.6422], ["Nb", 0.6869, 0.0699, 0.875], ["O", 0.4969, 0.358, 0.3563], ["O", 0.9158, 0.406, 0.0062], ["O", 0.6432, 0.8001, 0.1529], ["O", 0.1229, 0.5454, 0.0418], ["O", 0.0951, 0.0216, 0.921], ["O", 0.5721, 0.3532, 0.0892], ["O", 0.8227, 0.1672, 0.1939], ["Er", 0.5783, 0.4726, 0.2279], ["O", 0.8221, 0.7264, 0.3853], ["O", 0.4217, 0.5458, 0.6142], ["Er", 0.4351, 0.7592, 0.1245], ["O", 0.3418, 0.6283, 0.8067], ["O", 0.4325, 0.9502, 0.1006], ["Nb", 0.9243, 0.4953, 0.146], ["O", 0.2408, 0.7188, 0.1888], ["O", 0.1478, 0.4808, 0.8139], ["Nb", 0.2343, 0.5595, 0.1877], ["O", 0.0934, 0.2139, 0.0779]]}, "run_times": ["r²SCAN and HSE06 on the channel's crystal in our DFT code (4 atoms): 11 s on 16 vCPUs (Intel Xeon).", "melt, quench and vibrations of the glass with PET-MAD, 6 runs (99 atoms): 992 to 2,217 s each on 4 vCPUs (AMD EPYC, Intel Xeon).", "r²SCAN relaxation of the glass in our DFT code, 6 runs (99 atoms): 224 to 645 s each on 16 vCPUs (AMD EPYC, Intel Xeon).", "levels of the glass in our DFT code, once with HSE06 and twice with dielectric-dependent PBE0, 6 runs (99 atoms): 274 to 378 s each on 16 vCPUs (AMD EPYC).", "melt and quench of the insulator on the channel with PET-MAD, 10 runs (281 atoms): 888 to 5,914 s each on 16 vCPUs (AMD EPYC, Intel Xeon).", "r²SCAN relaxation of the stack in our DFT code, 10 runs (371 atoms): 535 to 1,474 s each on 16 vCPUs (AMD EPYC, Intel Xeon)."]}